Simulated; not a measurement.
{"formula": "Ag2AlBS4", "space_group": "I-4", "property": "point defect", "of": {"defect": "S on B's site"}, "method": {"name": "r²SCAN supercell at one k-point, searched from several starting structures in PBEsol, corrected for its size, and set against HSE06's band edges", "program": "VASP 6.6.1, with our DFT code for the band edges and the permittivity, and pydefect 0.10.1 for the correction"}, "notes": ["Charges from +3 to −3 were calculated, in a supercell of 48 atoms whose images lie 10.0 Å apart. There, at one mean-value k-point, away from Γ, VASP relaxed 30 defect structures with PBEsol, and then, with r²SCAN, the best at each charge that the defect held. A relaxation stops, often at its first step in the second functional, once it is predicted to gain under 4 meV more in the first or 8 meV in the second, and that gain is counted. One that runs out of steps may have up to 50 meV left. The size correction (after Kumagai and Oba) uses a static permittivity of 8.0 to 8.7 by axis.", "Only the nearest neighbours are listed, so longer bonds may be left out.", "The remaining notes are on the crystal's structure and ground state.", "r²SCAN puts Cu's and Ag's filled d levels too high, so such a compound's gap is typically 0.6 to 1.1 eV too narrow, and can close."], "caution": "Some of these results are doubtful; see the notes after them.", "structure": {"cell": {"a": 5.59, "c": 9.546}, "sites": [["Ag", "2a", 0, 0, 0], ["Ag", "2c", 0, 0.5, 0.25], ["Al", "2b", 0, 0, 0.5], ["B", "2d", 0, 0.5, 0.75], ["S", "8g", 0.1821, 0.2784, 0.6353]], "relaxed_in": "r²SCAN", "starting_structure": "a calculated one from the Alexandria database"}, "values": {"stable_charges": null, "transition_levels": null, "formation_energy_with_fermi_level_at_valence_band_top_eV": null, "formation_energy_with_fermi_level_in_mid_gap_eV": null}, "ground_state": {"method": "r²SCAN", "program": "our DFT code", "energy_above_hull_meV_per_atom": 28, "magnetic_order": "none"}, "notes_on_the_results": {"notes": ["The band edges are HSE06's, by our DFT code, 3.2 eV apart. Aligned by the mean electrostatic potential, HSE06's valence-band top lies 0.53 eV below r²SCAN's, and its conduction-band bottom 0.16 eV above r²SCAN's, whose gap is 2.54 eV with the supercell's settings. Unless it is said below, a deep level stays put while those edges move, so its depth changes by that edge's shift.", "The defect's levels aren't settled, since at a charge of −2 and −3 the whole cell rearranged. Started from the same rearrangement, the perfect supercell gains nothing that matters in PBEsol, so the rearrangement is the defect's own, and reaches too far for this cell.", "The study goes on without counting those runs of the defect, so none of the numbers below is settled. As the Fermi level rises through the gap, the defect's charge goes from +1 to 0, then −1, then −2, then −3. (+1/0) lies 0.73 eV above the valence-band top and 2.50 eV below the conduction-band bottom. (0/−1) lies 1.26 eV above the valence-band top and 1.97 eV below the conduction-band bottom. (−1/−2) lies 2.07 eV above the valence-band top and 1.16 eV below the conduction-band bottom. (−2/−3) lies 2.53 eV above the valence-band top and 0.70 eV below the conduction-band bottom.", "At a charge of +1, it has 4 S at 2.09 to 2.50 Å, where B had 4 S at 1.94 Å. At a charge of 0, with one unpaired electron and 54% of the atoms' spin on two S, it has 3 S at 2.13 to 2.47 Å, where B had 4 S at 1.94 Å (of which 1 S is now 2.84 Å away), and lies 0.8 Å off the site. At a charge of −1, it has 3 S at 2.14 to 2.51 Å, where B had 4 S at 1.94 Å (of which 1 S is now 3.05 Å away), and lies 0.9 Å off the site, and 2 S atoms have moved 0.6 to 0.7 Å away from the defect's site. At a charge of −2, with one unpaired electron and 45% of the atoms' spin on one S, it has 1 S at 2.05 Å and 1 Al at 2.35 Å, where B had 4 S at 1.94 Å (of which 3 S are now 2.68 to 3.16 Å away), and lies 1.4 Å off the site, and one S atom has moved 1.1 Å away from the defect's site. At a charge of −3, it has 1 S at 2.10 Å and 1 Al at 2.21 Å, where B had 4 S at 1.94 Å (of which 3 S are now 2.73 to 3.21 Å away), and lies 1.5 Å off the site, and one S atom has moved 1.2 Å away from the defect's site.", "Formation energy, not settled: 2.74 eV with the Fermi level in mid-gap (2.37 eV at the valence-band top and −0.73 eV at the conduction-band bottom), under the conditions of growth that favour the defect most, with chemical potentials, counted from the elements at 0 K, of −0.18 eV for S and −1.01 eV for B, in equilibrium with solid AgBS₂ (structure by analogy), solid BS₂ and solid Ag₃BS₃ (structure by analogy). Under the conditions that favour it least, it costs 0.77 eV more. Where the energy is below zero, the defect would form until it had moved the Fermi level. These energies put the crystal 28 meV per atom above its competing phases of other formulas, which is within the functional's error, so it is taken as level with them, which narrows the chemical potentials' range or fixes them.", "At a charge of 0 the defect can capture an electron from the conduction-band bottom, which frees 1.97 eV. Its luminescence isn't settled, since its levels aren't, so these numbers are only for information. The atoms then move, by 3.7 amu^½ Å in mass-weighted distance, and give 0.28 eV to phonons, so the emission peaks at 1.68 eV. Of that relaxation, 0.09 eV is the correction for the cell's size, mostly for the ions' polarisation beyond it. The motion and its forces are only those within the cell. By the forces that set off that motion, the phonons' mean energy is 40 meV, and so the Huang–Rhys factor is 7.1. That makes the band 0.25 eV wide at half its height in the cold, and 0.31 eV at 300 K. The two states' parabolas cross 2.5 eV up, which is the classical barrier to capture without light. Any error in HSE06's gap passes into these energies.", "At a charge of −2 and −3 at least one starting structure didn't settle, or rearranged the whole cell, and is left out.", "These further numbers aren't settled. States at a charge of −2 and −3 aren't counted, since the whole cell rearranged. If they are counted, then by r²SCAN's own states, at +3, +2, +1, 0, −1, −2 and −3, (−1/−2) lies 1.60 eV below the conduction-band bottom, and (−2/−3) lies 0.76 eV below the conduction-band bottom."], "on_the_method": {"known_error": "This sort of defect wasn't checked systematically, but donors' levels deeper than 0.1 eV were 0.4 eV from measured ones on average, and anion vacancies' 0.6 eV; formation energies were 0.5 eV off for Schottky and Frenkel pairs, nearly all in halides, and a like calculation of neutral oxygen vacancies was 0.8 eV off."}}, "run_times": {"this_property": ["Our DFT code, r²SCAN single point (8 atoms, 4×4×4 k-mesh): 12 s on 4 vCPUs (AMD EPYC 7R43).", "Our DFT code, HSE06 single point with band energies (8 atoms, 4×4×4 k-mesh, bands at 1 k-point): 19 s on 16 vCPUs (Intel Xeon).", "Our DFT code, r²SCAN single point with band energies (8 atoms, 128 k-points, bands at 4 k-points): 8 s on 4 vCPUs (Intel Xeon Platinum 8488C).", "Our DFT code, r²SCAN DFPT Γ-point phonons, permittivity and Born charges with their ground state (8 atoms, 5×5×5 k-mesh, further k-points of its own for the field's response): 19 s on 16 vCPUs (AMD EPYC).", "pydefect, finite-size charge corrections, 42 runs: 1 to 3 s each on 4 vCPUs, summing to 84 s.", "Its runs, timed or not, include those on the perfect crystal, and any on an element, but not those behind its hull of competing phases."]}}